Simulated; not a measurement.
{"formula": "Fr3Sb2Br9", "space_group": "P-3m1", "property": "refractive index and optical absorption", "method": {"name": "r²SCAN+rVV10 by independent particles, moved to HSE06's gap, without excitons, local fields, phonons or spin–orbit coupling", "program": "dft", "known_error": "In our tests on 54 crystals with direct gaps over 1.2 eV, it missed the refractive index measured below the gap by 3% on average, while Abbe numbers were about a quarter too high, and absorption near the edge was often only half the measured."}, "notes": ["If p, d or f levels of Sb form a band edge, spin–orbit coupling mixes them, which can shrink the spread between polarisations.", "The onsets share the error of HSE06's gap. In our tests on 31 oxides and halides of Zn, Cd, Ga, In, Ge, Sn or Sb, HSE06's gap was nearly always narrower than the measured one, by 0.55 eV on average.", "The remaining notes are on the crystal's structure and ground state.", "Nearly all the compounds of Fr from which the hull is built are copies of like elements' compounds, so a missing competing phase is likelier than usual.", "The gap of a halide in r²SCAN+rVV10 is typically 25 to 35% too narrow, by our tests.", "With spin–orbit coupling a gap in r²SCAN+rVV10 is usually too narrow, so it needn't be nearer the real one than the gap without."], "caution": "Some of these results are doubtful; see the notes after them.", "structure": {"cell": {"a": 7.884, "c": 9.717}, "sites": [["Fr", "1a", 0, 0, 0], ["Fr", "2d", "1/3", "2/3", 0.33], ["Sb", "2d", "1/3", "2/3", 0.8099], ["Br", "3e", 0.5, 0, 0], ["Br", "6i", 0.1688, 0.8312, 0.6616]], "relaxed_in": "r²SCAN+rVV10", "starting_structure": "a guess, made by putting other elements into another crystal's structure, with its cell estimated from like compounds, by learned potentials and a fit to DFT's volumes"}, "values": {"refractive_index_at_long_wavelengths": 2.19, "electronic_permittivity": 4.79, "refractive_index_at_589_nm": 2.43, "refractive_index_at_589_nm_by_polarisation": {"across c": 2.43, "along c": 2.44}, "birefringence_at_long_wavelengths": 0.005, "birefringence_at_589_nm": 0.01, "abbe_number": null, "onset_of_direct_absorption_at_1_per_μm_eV": 2.47, "onset_above_band_gap_eV": 0.05, "onset_of_direct_absorption_at_10_per_μm_eV": 2.77, "direct_absorption_at_589_nm_per_μm": 0, "efficiency_of_an_ideal_solar_cell_0.5_μm_thick_by_direct_absorption_percent": 12.6}, "ground_state": {"method": "r²SCAN+rVV10", "program": "dft", "energy_above_hull_meV_per_atom": 0, "magnetic_order": "none"}, "notes_on_the_results": {"notes": ["Every transition is moved up by 0.37 eV, which makes the least direct gap 2.42 eV, as in HSE06. That is also its band gap.", "The transition across r²SCAN+rVV10's least direct gap, at Γ, is allowed: its Kane energy 2|p|²/m is 2.17 eV, as a mean over polarisations (0.00 across c and 6.5 along c).", "Some polarisation reaches 1 per μm at 2.43 eV, and at 2.69 eV all of them do, a spread of 0.26 eV. By axis, it is first reached at 2.69 eV across c and 2.43 eV along c.", "Up to 9 eV, the mean ε₂, smoothed by 0.1 eV, has peaks of 5.8 at 3.2 eV, 3.9 at 4.3 eV, 5.2 at 5.2 eV and 4.9 at 8.6 eV.", "The mean index rises by 0.3539 from 656 to 486 nm, for an Abbe number of 4.0, which doesn't count, since the crystal absorbs at or near those wavelengths.", "Sunlight (AM1.5G) offers 7.2 mA/cm² above the band gap of 2.42 eV, of which a film 500 nm thick on a mirror, with no reflection at its front, absorbs 6.5. With only the radiative loss of a perfect absorber with that gap, a film's efficiency would be 12.6%.", "Spin–orbit coupling, which is left out, narrows the least direct gap by 0.11 eV, and may move the onsets by as much."]}, "run_times": {"this_property": ["HSE06 single point with band energies (14 atoms, 18 k-points, bands at 2 k-points): 18 s on 32 vCPUs (Intel Xeon).", "r²SCAN+rVV10 single point with independent-particle optics, 2 runs (14 atoms, 36 k-points): 70 s (1 k-point for the optics, 30 empty bands) and 7.9 min (89 empty bands, k·p interpolation between the k-points) on 4 vCPUs (Intel Xeon).", "Together these used 46 vCPU-minutes."]}}